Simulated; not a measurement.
{"formula": "AgBi(SO4)2", "space_group": "R-3", "property": "spin–orbit splittings at the band edges", "method": {"name": "r²SCAN with spin–orbit coupling", "program": "dft", "known_error": "In our tests on 11 semiconductors with no atom heavier than tellurium, r²SCAN's split-off energies were typically 5% under the measured ones (in Carrier and Wei, arXiv:cond-mat/0403409), while its gaps are usually too narrow, and its spin splittings have had only one test against measurement (Sakano et al., arXiv:1205.3005)."}, "notes": ["The bands, and so the gap, were made self-consistent with spin–orbit coupling, with no atom moved.", "The crystal has an inversion, which with time reversal keeps every level twofold, so no band's spins are split.", "Coordinates of k are in the reciprocal axes of the conventional cell.", "The remaining notes are on the crystal's structure and ground state.", "r²SCAN puts Cu's and Ag's filled d levels too high, so such a compound's gap is typically 0.8 to 1.5 eV too narrow, and can close.", "With spin–orbit coupling a gap in r²SCAN is usually too narrow, so it needn't be nearer the real one than the gap without."], "values": {"r²SCAN_gap_without_the_coupling_eV": 3.96, "r²SCAN_gap_with_the_coupling_eV": 3.13, "valence_top_at": "zone-boundary point k = (0, 0.5, 1)", "conduction_bottom_at": "zone-boundary point k = (0, 0, 1.5)", "valence_spin_splitting_meV": 0, "valence_spin_splitting_coefficient_α_eV_Å": 0, "conduction_spin_splitting_meV": 0, "conduction_spin_splitting_coefficient_α_eV_Å": 0}, "structure": {"cell": {"a": 5.037, "c": 21.271}, "sites": [["Ag", "3a", 0, 0, 0], ["Bi", "3b", 0, 0, 0.5], ["S", "6c", 0, 0, 0.2568], ["O", "6c", 0, 0, 0.3247], ["O", "18f", 0.0277, 0.2907, 0.7684]], "relaxed_in": "r²SCAN", "starting_structure": "a calculated one from the Alexandria database"}, "ground_state": {"method": "r²SCAN", "program": "dft", "energy_above_hull_meV_per_atom": 32, "magnetic_order": "none"}, "notes_on_the_results": {"notes": ["Without the coupling, neither edge is a threefold level that lies clear of the other bands, so no split-off energy is given."]}, "run_times": {"this_property": ["r²SCAN+SOC single point with band energies (12 atoms, 81 k-points, with a search for the band edges over many further k-points): 9 s on 16 vCPUs (AMD EPYC)."]}}